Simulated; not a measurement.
{"subject": "Diffusion of one Ir adatom at a B step (with a triangular microfacet) of Os(0001)", "series": ["Adatoms at a B step (with a triangular microfacet) of Os(0001), in which the adatom changes", "Ir adatoms at a B step (with a triangular microfacet) of metals' close-packed faces, in which the substrate's metal changes"], "substrate": "The cell has Os₁₀₈ and one adatom, in 8.19 × 19.40 Å at 90°, and is 24.8 Å high. It was cut from the hcp crystal (a = 2.731 Å in r²SCAN+rVV10, and r²SCAN+rVV10's c/a of 1.578), with close-packed rows along x, and its lowest 54 atoms are held. The slab is the vicinal (1 0 -1 8) face, whose straight steps have no kinks and lie only four or five rows apart. The clean slab was relaxed in each semilocal method, also from one random shake, which found nothing lower by over 0.02 eV. No other reconstruction was tried, whatever the real face does.", "method": {"r²SCAN+rVV10": "Plane-wave PAW in the DFT code, with a cutoff of 570 eV (the middle of a smooth one), 4 × 2 k-points shifted off Γ, Gaussian smearing of 0.15 eV extrapolated to zero, and a dipole correction. Spin is collinear, with a free moment. Each site and saddle is converged to 0.03 eV/Å on DFT's own forces, and each saddle's DFT curvature along its path is negative or nearly zero, unless a doubt says otherwise. Forces had an SCF tolerance of 1e-6 eV an atom, which is looser than the default. Each energy had the default, and the program's search for lower electronic states.", "PBEsol": "Converged in the same way at its own lattice constant (-0.1%), with a cutoff of 420 eV. Its points began at r²SCAN+rVV10's, and it had no search of its own for other sites or paths.", "RPBE": "Converged in the same way at its own lattice constant (+1.2%), with a cutoff of 420 eV. Its points began at r²SCAN+rVV10's, and it had no search of its own for other sites or paths.", "search": "The learned potential PET-MAD-S v1.6.0, corrected to this case's 28 r²SCAN+rVV10 points, proposed the structures. From 19 unlike places it found 8 sites and traced 4 paths between sites, and 2 exchanges with one surface atom, of which DFT followed the lowest if it came within about 0.6 eV of the hops. Every energy here is DFT's, but which sites a saddle joins, and the stability of each point in other directions, rest on that corrected potential. An exchange that DFT didn't follow can still end far below the adatom's lowest site.", "left_out": "The energies have no zero-point or thermal part, and no spin–orbit coupling. The cell is neutral, and the surface has no defects but those named."}, "known_errors": ["Against 5 measured barriers along steps, r²SCAN+rVV10's median error is 35% (0.27 eV), and against 10 measured Ehrlich–Schwoebel barriers it is 0.15 eV (120% of their mean size), with 0.68 eV the worst. PBEsol's are 39% and 136%, and RPBE's 30% and 98%. Always guessing the median measured value would err by 18% and 0.05 eV (44%), so both miss our marks. It was noticed afterwards that one measured descent probably counts from a trap at the step's brink. Counted so, r²SCAN+rVV10's median error falls to 0.10 eV (85%), which still misses. Real steps have kinks, at which descent can be easier. On flat faces, mostly of metals, r²SCAN+rVV10's barriers have a median error of 26% against 87 measurements, which misses our mark of 20%.", "Against 26 measured adsorption energies of metal atoms, nearly all on metals, r²SCAN+rVV10's median error is 26% (0.53 eV; always guessing the measured median gives 15%), and it binds too strongly in 21. That misses our mark of 10%.", "A harder search from other starts, begun on another potential, was made for 7 random cases of this sort (1 slower one had not ended, and may do worse). It changed none of 27 barriers by over 0.03 eV, and 1 more had a value in only one of the searches. Rearranged structures are only met by chance, and it met one over 0.1 eV below the usual search's lowest in none of those cases.", "In 4 random cases at steps, one more layer with a finer k-mesh and more vacuum changed barriers by a mean of 0.02 eV (4% of their mean size) and at most 0.05 eV, and adsorption energies by a mean of 0.01 eV (1% or less of their mean size) and at most 0.01 eV. It changed one case's Ehrlich–Schwoebel barriers by more, from +0.09 to -0.06 eV by a hop, and from -0.07 to -0.16 by exchange. Wider terraces weren't tried. "], "meanings": "An adsorption energy is from the clean slab and the free atom, and is negative where the atom binds. The terrace's hop runs along the step, between the first and second rows behind the edge's own. A barrier for descending counts from the lowest site at the brink, or from the terrace's if the brink has none. An Ehrlich–Schwoebel barrier is the descent's saddle less that of the terrace's hop. In an exchange the adatom takes the place of an atom of the edge, and pushes it out to the step's foot. Exchange on the terrace and along the foot isn't covered, though on some (100) faces it is the terrace's easier move.", "energies_eV": {"barrier for hopping on the terrace": {"r²SCAN+rVV10": 0.709, "PBEsol": 0.729, "RPBE": 0.682}, "barrier for hopping along the step's foot": {"r²SCAN+rVV10": 0.861, "PBEsol": 0.898, "RPBE": 0.779}, "barrier for descending by a hop": {"r²SCAN+rVV10": 0.235, "PBEsol": 0.289, "RPBE": 0.265}, "adsorption energy at the step's foot": {"r²SCAN+rVV10": -7.05, "PBEsol": -7.875, "RPBE": -6.183}}, "agreement_between_methods": ["The barrier for hopping along the step's foot spans 0.119 eV among these 3 methods, or 14% of their mean size.", "The adsorption energy at the step's foot spans 1.692 eV among these 3 methods, or 24% of their mean size.", "They agree on the sign of each energy that more than one of them gives."], "rates_per_second": {"about": "At 25, 100, 250 and 400 °C, for crossing one copy of that saddle from the site that its barrier counts from, by transition-state theory with no tunnelling or recrossing. Every method takes r²SCAN+rVV10's prefactors, which treat the adatom alone, on a held slab, as a quantum harmonic oscillator. The prefactors haven't been checked against measurements, and an error of 0.1 eV in a barrier changes a rate 49-fold at 25 °C and 5.6-fold at 400 °C.", "hopping on the terrace": {"prefactor": "2.9e12, 2.9e12, 2.9e12, 2.9e12 (from vibrations of 2.9, 2.9 and 5.2 THz at the site, and 3.0 and 5.0 THz across the saddle)", "r²SCAN+rVV10": "3.1e0, 7.8e2, 4.3e5, 1.4e7", "PBEsol": "1.4e0, 4.2e2, 2.8e5, 1.0e7", "RPBE": "8.7e0, 1.8e3, 7.9e5, 2.3e7", "fastest_over_slowest": "6.2, 4.3, 2.8, 2.2"}, "hopping along the step's foot": {"prefactor": "7.1e11, 7.1e11, 7.1e11, 7.1e11 (from vibrations of 1.2, 2.3 and 5.0 THz at the site, and 4.1 and 4.5 THz across the saddle)", "r²SCAN+rVV10": "2.0e-3, 1.7e0, 3.6e3, 2.5e5", "PBEsol": "4.7e-4, 5.3e-1, 1.6e3, 1.3e5", "RPBE": "4.8e-2, 2.1e1, 2.2e4, 1.0e6", "fastest_over_slowest": "1.0e2, 40, 14, 7.8"}, "descending by a hop": {"prefactor": "1.3e12, 1.3e12, 1.3e12, 1.3e12 (from vibrations of 1.4, 3.0 and 5.5 THz at the site, and 3.4 and 5.6 THz across the saddle)", "r²SCAN+rVV10": "1.4e8, 8.6e8, 7.0e9, 2.2e10", "PBEsol": "1.7e7, 1.6e8, 2.1e9, 8.8e9", "RPBE": "4.2e7, 3.4e8, 3.6e9, 1.3e10", "fastest_over_slowest": "8.2, 5.4, 3.3, 2.5"}}, "sites_and_saddles_in_r²SCAN+rVV10": {"terrace site": {"nearest_neighbours_A": "2 Os at 2.43, 1 Os at 2.44", "distance_beyond_the_edge's_row_A": -3.8, "height_over_the_edge's_row_A": 1.83, "most_displaced_atom_of_the_slab": "Os, by 0.16 Å", "adatom's_Bader_charge_e": -0.33, "adatom's_Hirshfeld_moment_muB": 0.0, "change_in_the_work_function_eV": -0.26, "atoms_around_the_adatom_A": "Ir 0.00 0.00 0.00; Os 1.47 -0.46 -1.89; Os -1.47 -0.46 -1.89; Os 0.00 2.06 -1.32; Os 2.76 1.95 -1.43; Os -2.76 1.95 -1.43; Os 0.00 -2.71 -2.47; Os 0.00 0.86 -3.78"}, "saddle on the terrace": {"energy_over_the_terrace_site_eV": 0.709, "nearest_neighbours_A": "1 Os at 2.39, 1 Os at 2.40, 1 Os at 2.82", "distance_beyond_the_edge's_row_A": -3.29, "height_over_the_edge's_row_A": 1.92, "most_displaced_atom_of_the_slab": "Os, by 0.16 Å", "adatom's_Bader_charge_e": -0.31, "adatom's_Hirshfeld_moment_muB": 0.89, "cell's_moment_muB": 1.25, "change_in_the_work_function_eV": -0.25, "adatom's_rough_share_of_the_motion_along_the_path": 0.91, "atoms_around_the_adatom_A": "Ir 0.00 0.00 0.00; Os -0.57 -0.98 -2.11; Os 0.95 1.58 -1.54; Os -1.85 1.46 -1.55; Os 2.27 -0.88 -2.11; Os -0.47 3.68 -1.13; Os -3.23 -0.88 -2.14; Os 0.89 0.39 -3.98"}, "site at the brink": {"energy_over_the_terrace_site_eV": 0.066, "nearest_neighbours_A": "2 Os at 2.39, 1 Os at 2.75", "distance_beyond_the_edge's_row_A": -0.22, "height_over_the_edge's_row_A": 1.95, "most_displaced_atom_of_the_slab": "Os, by 0.12 Å", "adatom's_Bader_charge_e": -0.35, "adatom's_Hirshfeld_moment_muB": 0.0, "change_in_the_work_function_eV": -0.27, "atoms_around_the_adatom_A": "Ir 0.00 0.00 0.00; Os 1.46 0.61 -1.79; Os -1.46 0.61 -1.79; Os 0.00 -1.53 -2.28; Os -2.76 -1.55 -2.35; Os 2.76 -1.55 -2.35; Os 0.00 2.05 -3.59"}, "saddle of the descent by a hop": {"energy_over_the_terrace_site_eV": 0.301, "nearest_neighbours_A": "2 Os at 2.35", "distance_beyond_the_edge's_row_A": 1.42, "height_over_the_edge's_row_A": 1.27, "most_displaced_atom_of_the_slab": "Os, by 0.12 Å", "adatom's_Bader_charge_e": -0.35, "adatom's_Hirshfeld_moment_muB": 0.0, "change_in_the_work_function_eV": -0.11, "adatom's_rough_share_of_the_motion_along_the_path": 0.97, "atoms_around_the_adatom_A": "Ir 0.00 0.00 0.00; Os 1.47 -1.05 -1.50; Os -1.47 -1.05 -1.50; Os 0.00 0.32 -3.29; Os 0.00 -3.31 -2.03; Os -1.37 2.59 -2.89; Os 1.37 2.59 -2.89"}, "site at the step's foot": {"nearest_neighbours_A": "1 Os at 2.51, 2 Os at 2.58, 2 Os at 2.74", "distance_beyond_the_edge's_row_A": 2.27, "height_over_the_edge's_row_A": 0.06, "most_displaced_atom_of_the_slab": "Os, by 0.10 Å", "adatom's_Bader_charge_e": -0.35, "adatom's_Hirshfeld_moment_muB": 0.0, "change_in_the_work_function_eV": -0.03, "atoms_around_the_adatom_A": "Ir 0.00 0.00 0.00; Os 0.00 -0.82 -2.37; Os -1.39 -2.10 -0.55; Os 1.39 -2.10 -0.55; Os -1.36 1.47 -1.86; Os 1.36 1.47 -1.86; Os -2.76 -0.80 -2.34; Os 2.76 -0.80 -2.34; Os 0.00 3.83 -1.39"}, "saddle along the step's foot": {"energy_over_the_terrace_site_eV": 0.12, "nearest_neighbours_A": "2 Os at 2.43, 2 Os at 2.80", "distance_beyond_the_edge's_row_A": 2.35, "height_over_the_edge's_row_A": 0.06, "most_displaced_atom_of_the_slab": "Os, by 0.09 Å", "adatom's_Bader_charge_e": -0.28, "adatom's_Hirshfeld_moment_muB": 0.0, "change_in_the_work_function_eV": -0.07, "adatom's_rough_share_of_the_motion_along_the_path": 0.96, "atoms_around_the_adatom_A": "Ir 0.00 0.00 0.00; Os 0.00 -2.36 -0.55; Os 0.00 1.44 -1.96; Os 1.37 -0.88 -2.28; Os -1.37 -0.88 -2.28; Os 2.74 -2.30 -0.55; Os -2.74 -2.30 -0.55; Os 2.73 1.41 -1.92; Os -2.73 1.41 -1.92"}}, "clean_surface": {"work_function_eV": {"r²SCAN+rVV10": 5.12, "PBEsol": 5.12, "RPBE": 4.86}}, "free_atom": {"moment_muB": {"r²SCAN+rVV10": 3.0, "PBEsol": 3.0, "RPBE": 3.0}}, "run_times": ["r²SCAN+rVV10 relaxation of a bulk metal in the DFT code (2 atoms): 18 s on 8 vCPUs (AMD EPYC).", "r²SCAN+rVV10 relaxation of a clean slab (108 atoms): 79 s on one H100.", "search for sites and paths on the learned potential PET-MAD-S v1.6.0 (109 atoms): 415 s on 8 vCPUs (AMD EPYC).", "r²SCAN+rVV10 single points that steer the search in the DFT code, 5 runs (109 atoms): 33 to 73 s each on one H100.", "search for sites and paths on the learned potential PET-MAD-S v1.6.0, corrected to the DFT points so far, 3 runs (109 atoms): 138 to 452 s each on 8 vCPUs (AMD EPYC, Intel Xeon).", "r²SCAN+rVV10 points that settle a minimum, and its search for lower states, in the DFT code, 3 runs (109 atoms): 89 to 129 s each on one H100.", "r²SCAN+rVV10 points that settle a saddle, and its search for lower states, in the DFT code, 3 runs (109 atoms): 121 to 192 s each on one H100.", "r²SCAN+rVV10 single point of a clean slab, with the search for lower states, in the DFT code (108 atoms): 69 s on one H100.", "r²SCAN+rVV10 states of a free atom in the DFT code (1 atoms): 242 s on 8 vCPUs (AMD EPYC).", "r²SCAN+rVV10 single points for the adatom's vibrations in the DFT code, 6 runs (109 atoms): 37 to 103 s each on one H100.", "PBEsol relaxation of a bulk metal in the DFT code (2 atoms): 9 s on 8 vCPUs (AMD EPYC).", "PBEsol relaxation of a clean slab, 2 runs (108 atoms): 11 to 28 s each on one H100.", "PBEsol single point of a clean slab, with the search for lower states, in the DFT code (108 atoms): 27 s on one H100.", "PBEsol states of a free atom in the DFT code (1 atoms): 30 s on 8 vCPUs (AMD EPYC).", "PBEsol points that settle a minimum, and its search for lower states, in the DFT code, 3 runs (109 atoms): 40 to 49 s each on one H100.", "PBEsol points that settle a saddle, and its search for lower states, in the DFT code, 3 runs (109 atoms): 49 to 64 s each on one H100.", "RPBE relaxation of a bulk metal in the DFT code (2 atoms): 9 s on 8 vCPUs (AMD EPYC).", "RPBE relaxation of a clean slab, 2 runs (108 atoms): 10 to 28 s each on one H100.", "RPBE single point of a clean slab, with the search for lower states, in the DFT code (108 atoms): 32 s on one H100.", "RPBE states of a free atom in the DFT code (1 atoms): 49 s on 8 vCPUs (AMD EPYC).", "RPBE points that settle a minimum, and its search for lower states, in the DFT code, 3 runs (109 atoms): 44 to 67 s each on one H100.", "RPBE points that settle a saddle, and its search for lower states, in the DFT code, 3 runs (109 atoms): 63 to 69 s each on one H100."]}